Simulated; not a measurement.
{"formula": "Pd4Sn3", "space_group": "I4/mmm", "property": "plasma frequency and Fermi velocity", "method": {"name": "r²SCAN", "program": "The DFT code and BoltzTraP2 26.3.1", "known_error": "In our tests on 28 metals, its plasma frequencies missed the measured ones by 13% in the median and were mostly too high, most of all in the magnets Fe and FeSn, at 1.7 and 2.6 times the measured."}, "notes": ["BoltzTraP2 interpolated the bands from 157 irreducible k-points. The sums over the Fermi surface are at 300 K, without spin–orbit coupling. The plasma frequency is Drude's, unscreened. All electrons are taken to have one mean free path λ, which isn't calculated. Correlations that make electrons heavier are left out."], "structure": {"cell": {"a": 3.485, "c": 20.645}, "sites": [["Pd", "4e", 0, 0, 0.2891], ["Pd", "4e", 0, 0, 0.4304], ["Sn", "2a", 0, 0, 0], ["Sn", "4e", 0, 0, 0.1537]], "relaxed_in": "r²SCAN", "starting_structure": "a calculated one from the Alexandria database"}, "values": {"plasma_frequency_eV": 5.65, "rms_fermi_velocity_1e5_m_per_s": 8.04, "resistivity_times_mean_free_path_1e-16_ohm_m2": 13.7, "lowest_plasma_frequency_eV": 3.45, "highest_plasma_frequency_eV": 6.48, "resistivity_times_mean_free_path_along_best_axis_1e-16_ohm_m2": 10.8, "resistivity_times_mean_free_path_along_worst_axis_1e-16_ohm_m2": 29.7}, "ground_state": {"method": "r²SCAN", "program": "dft", "energy_above_hull_meV_per_atom": 124, "magnetic_order": "none"}, "notes_on_the_results": {"notes": ["The plasma frequency is 6.48 eV in the ab plane and 3.45 along c, with a root mean square of 5.65. On their own k-mesh, these sums have 0.34 states per eV and atom at the Fermi level.", "The resistivity times λ is 10.8 × 10⁻¹⁶ Ω m² in the ab plane and 29.7 along c, with a harmonic mean of 13.7."]}, "run_times": {"this_property": ["r²SCAN single point with band energies, 2 runs (7 atoms, 400 k-points): 25 s (bands at 72 k-points) and 29 s (bands at 157 k-points) on 4 vCPUs (Intel Xeon).", "r²SCAN single point with band energies (7 atoms, 400 k-points, bands at 320 k-points): 15 s on 16 vCPUs (Intel Xeon).", "BoltzTraP2, band interpolation and Boltzmann transport, 2 runs (7 atoms): 11 s (5 bands, 72 irreducible k-points) and 12 s (6 bands, 157 irreducible k-points) on 4 vCPUs (AMD EPYC).", "Together these used 9.1 vCPU-minutes."]}}